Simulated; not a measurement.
{"formula": "Bi2In3S7", "space_group": "Cmc2_1", "property": "a calculation that gave no result", "of": {"calculation": "HSE06 with spin–orbit coupling"}, "method": {"name": "HSE06 with spin–orbit coupling, for the crystal as relaxed in r²SCAN+rVV10", "program": "dft"}, "structure": {"cell": {"a": 24.156, "b": 6.8, "c": 7.163}, "sites": [["Bi", "8b", 0.1071, 0.2455, 0], ["In", "4a", 0, 0.2125, 0.4785], ["In", "8b", 0.1979, 0.2468, 0.4298], ["S", "4a", 0, 0.1252, 0.8241], ["S", "8b", 0.0865, 0.3797, 0.3722], ["S", "8b", 0.1591, 0.0526, 0.7179], ["S", "8b", 0.2094, 0.3998, 0.0768]], "relaxed_in": "r²SCAN+rVV10", "starting_structure": "a calculated one from the Alexandria database"}, "ground_state": {"method": "r²SCAN+rVV10", "program": "dft", "energy_above_hull_meV_per_atom": 125, "magnetic_order": "none"}, "notes_on_the_results": {"notes": ["The run with spin–orbit coupling didn't finish.", "The remaining notes are on the crystal's structure and ground state.", "The ground state's Fermi level lies about 0.8 eV above a gap of about 1.0 eV, with 2 electrons between them for every 24 atoms."]}, "run_times": {"this_calculation": ["r²SCAN+SOC single point with band energies (24 atoms, 75 k-points, with a search for the band edges): 61 min on 16 vCPUs (AMD EPYC).", "HSE06+SOC single point with band energies, unfinished (24 atoms, 36 k-points, bands at 4 k-points): 10 h on 32 vCPUs (Intel Xeon).", "Together these used 336 vCPU-hours."]}}